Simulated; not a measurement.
{"formula": "CoPt3", "space_group": "R-3m", "property": "Bader charges", "method": {"name": "r²SCAN, with Bader's analysis of the density", "program": "our DFT code", "known_error": "In our tests on over 100 crystals, our DFT code's and VASP's mean charges of an element differed by 0.01 e in the median, and by about 0.3 e at most, in perchlorates, where our DFT code's match a calculation with all the electrons."}, "notes": ["Sites are numbered by element in the order of the structure's list, and are given only where an element's atoms differ by 0.05 e or more.", "A Bader charge is not an oxidation state: in a salt it's usually smaller, and in an alloy it also counts how the atoms share the space.", "Our own script averages the atoms' charges, and gives any maximum of the density on a bond between two like atoms of a non-metal or metalloid to those atoms.", "Electrons between the atoms, as in an electride, count as an atom's unless the density has a maximum there.", "The values leave out spin–orbit coupling.", "The remaining notes are on the crystal's structure and ground state.", "r²SCAN puts the magnetic metals Cr, Fe and Co too low in energy beside many of their compounds, so one that has been made can seem unstable, most of all where that element is among its competing phases.", "r²SCAN can give a metal moments that are too large, or that the real one lacks, and can choose the wrong order."], "values": {"mean_charges_e": {"Co": 0.56, "Pt": -0.19}, "charges_of_unlike_sites_e": {"Pt1": -0.07, "Pt2": -0.25}, "mean_basin_volumes_Å3": {"Co": 10.4, "Pt": 15.8}}, "structure": {"cell": {"a": 2.726, "c": 26.912}, "sites": [["Co", "3a", 0, 0, 0], ["Pt", "3b", 0, 0, 0.5], ["Pt", "6c", 0, 0, 0.2563]], "relaxed_in": "r²SCAN", "starting_structure": "a calculated one from the Alexandria database"}, "ground_state": {"method": "r²SCAN", "program": "our DFT code", "energy_above_hull_meV_per_atom": 54, "magnetic_order": "ferromagnetic"}, "notes_on_the_results": {"notes": ["The remaining notes are on the crystal's structure and ground state.", "The crystal lies 54 meV per atom above another structure of this formula, a measured one (COD 1524398) in space group Pm-3m."]}, "run_times": {"this_property": ["Our DFT code, r²SCAN single point with Bader charges (4 atoms, 3,456 k-points, spin-polarised): 66 s on 4 vCPUs (AMD EPYC)."]}}